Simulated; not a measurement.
{"film": "amorphous In–Ga–Zn oxide (In:Ga:Zn = 1:4:1)", "defect": "two H in an oxygen vacancy", "method": "Plane-wave PAW DFT in VASP 6.6.1, with the potentials In_d, Ga_d_GW, Zn, O and H, at 450 eV, in a periodic amorphous cell of about 72 metal atoms, made self-consistent at the one k-point (¼, ¼, ¼). Each run begins with a rough one in PBEsol, which in a charged cell gives a BRMIX warning, as it starts from neutral atoms. Every run is a single point at a structure that r²SCAN relaxed in our DFT code, in a cell that a learned potential had quenched. A defect's structure is a minimum from a search about one site. It needn't be the lowest there, nor its charge the stable one. The cell has one defect for about 100 O, and a uniform background cancels any charge. Its O are matched to the perfect film's by the least movement, which also names any vacant site, and a distance from the defect is from the nearest of that site and its H. r²SCAN and LAK are meta-GGAs, and HSE06 is a screened hybrid. A quadrupole coupling, as NMR sees it, is C_Q = eQV_zz/h, where V_zz is the largest principal value in size of the electric field gradient at the nucleus, with the atoms at rest and no spin. η is that tensor's asymmetry, from 0 to 1, and near 1 the sign of C_Q means little. Q is 2.85783 for ²H, −25.58 for ¹⁷O, 772 for ¹¹⁵In, 107 for ⁷¹Ga and 122 for ⁶⁷Zn, in mb (Pyykkö, Mol. Phys. 116, 1328, 2018), the last good to 8%. The cores are frozen, so their polarisation is left out. The atoms described are any H, any hydroxyl's O, the nearest metal to any H on metal and, where electrons are trapped, the nearby metal or pair of metals whose spheres gain most s electrons in r²SCAN. Beside an H, those must also match the metals that hold the electrons in our DFT code. If that leaves no O or no metal, the most changed one is added, which is that within 4 Å whose 1s level the defect moves most, up or down. In, Ga and Zn count as bonded to O within 2.65, 2.35 and 2.5 Å, and to H within 2.45, 2.2 and 2.25, and H to O within 1.3.", "film's_making": "The film is modelled by 8 cubic, periodic and stoichiometric cells of 174 atoms, with no surface and no hydrogen of their own. A learned potential cooled each from a melt, at 10 K/ps from 1,900 to 700 K, at no pressure. r²SCAN relaxed the cells to zero pressure, though a cube keeps a shear stress of about 1 GPa, and aged them: it put a vacancy (neutral, and +2) or a proton at each O, or a hydride beside each metal atom, relaxed, undid that and relaxed again, and kept any form that was over 0.04 eV lower with no O–O or metal–metal bond. A wider search can still find lower ones. A sputtered or ALD film isn't made so, and its structure may differ.", "known_errors": "Against PySCF's r²SCAN with all electrons in 11 small molecules, the gradients at In, Ga and Zn were on average 10 to 12% too small with the usual potentials, and 2 to 4% with semicore ones, which free the next s and p shells. With either they were about 4% too small at O, and 3% too large at H. In four cells of amorphous InGaZnO₄, semicore potentials raised In's by 10%, Ga's by 9% and Zn's by 4%. No value here is corrected for that. In five defects' cells with the usual potentials, a cutoff of 600 eV or four k-points moved an element's in r²SCAN by under 1% on average. No larger cell was tried, and no second code has repeated a film.", "lab_check": "Against seven measured couplings of Zn, Ga and O in crystalline oxides and hydroxides, r²SCAN's median miss was 20%, which misses our bar of 15%, LAK's 20% and HSE06's 18%. r²SCAN's were 20 to 26% too small at three Ga, 43% at the one Zn, and up to 17% too large at three O. With semicore potentials, which we tried afterwards, its median miss was 18%. We found none at In or H, or in a film.", "series": "Quadrupole couplings: pairs of H in oxygen vacancies in amorphous In–Ga–Zn oxide (In:Ga:Zn = 1:4:1)", "cell": {"name": "cell 3, site 134", "atoms_with_no_defect": "In12 Ga48 Zn12 O102", "side_Å": 12.95, "film's_density_g/cm³": 5.53}, "charge": "0", "hydrogen_is": "two H on metals", "metals_about_the_vacant_site_in_the_perfect_film": "InGaZn", "atoms_within_4_Å_of_the_defect_or_described_below,_by_their_numbers_in_this_cell,_xyz_in_Å": "the vacant site: -0.34 1.26 -0.45; H 173: 0.00 0.00 0.00; H 174: -0.71 1.98 -0.92; Zn 64: -2.30 1.98 -0.22; Ga 22: 0.58 2.39 -2.07; In 3: 1.57 0.09 0.85; Zn 63: -1.48 -0.78 1.51; O 166: -0.88 2.78 -3.30; O 146: 2.07 1.42 -1.16; O 158: 0.33 -1.25 2.18; O 132: -1.36 3.70 0.91; O 102: -1.88 -1.86 -0.10; O 141: 1.21 2.11 1.67; Ga 25: -0.53 2.47 2.04; O 96: -2.90 0.35 -1.63; O 73: 1.16 4.07 -1.41; Ga 51: -2.27 1.36 -3.24; Ga 27: -1.83 -1.18 -1.86; O 76: -1.80 1.12 2.08; Zn 62: -0.33 4.85 -0.39; O 123: -0.14 -2.19 -2.03; O 77: -0.93 0.00 -3.18; O 98: 2.69 -1.52 -0.14; O 104: -3.33 2.87 -2.39; Zn 67: 1.84 -1.81 -1.84; Ga 17: -2.16 4.12 -3.10; In 5: -0.46 -3.36 -0.17; O 149: -4.12 1.72 0.30; O 143: -1.53 5.39 -1.97; O 161: 1.89 2.32 -3.51; Zn 69: 2.85 3.14 -0.55; O 89: 3.58 0.44 1.60", "nuclei": [{"nucleus": "²H of atom 173", "is": "an H on metal", "neighbours_(and_how_many_O_each_metal_has)": "In at 1.78 Å (5 O); nearest O at 2.53 and 2.65 Å", "C_Q_MHz": {"r²SCAN": 0.049, "LAK": 0.051, "HSE06": 0.049}, "η": {"r²SCAN": 0.15, "LAK": 0.14, "HSE06": 0.16}}, {"nucleus": "²H of atom 174", "is": "an H on metal", "neighbours_(and_how_many_O_each_metal_has)": "Zn at 1.73 Å (3 O), Ga at 1.77 Å (4 O); nearest O at 2.51 and 2.59 Å", "C_Q_MHz": {"r²SCAN": 0.068, "LAK": 0.07, "HSE06": 0.073}, "η": {"r²SCAN": 0.07, "LAK": 0.07, "HSE06": 0.06}}, {"nucleus": "¹⁷O of atom 158", "is": "the most changed O within 4 Å", "neighbours_(and_how_many_O_each_metal_has)": "Ga at 1.81 Å (4 O), Zn at 1.99 Å (4 O), In at 2.26 Å (5 O)", "from_the_defect_Å": 2.53, "in_the_perfect_film": "Ga at 1.86 Å (4 O), Zn at 1.98 Å (4 O), In at 2.20 Å (6 O)", "moved_from_there_Å": 0.27, "in_the_perfect_film_in_r²SCAN": {"C_Q_MHz": 5.06, "η": 0.96}, "C_Q_MHz": {"r²SCAN": 3.86, "LAK": 3.53, "HSE06": 4.05}, "η": {"r²SCAN": 0.53, "LAK": 0.53, "HSE06": 0.57}}, {"nucleus": "¹¹⁵In of atom 3", "is": "the nearest metal to an H on metal", "neighbours": "O at 2.18, 2.20, 2.21, 2.26 and 2.47 Å; H at 1.78 Å; nearest metal Zn at 3.24 Å", "from_the_defect_Å": 1.78, "in_the_perfect_film": "O at 2.14, 2.19, 2.20, 2.23, 2.23 and 2.44 Å; nearest metal Ga at 3.29 Å", "moved_from_there_Å": 0.22, "in_the_perfect_film_in_r²SCAN": {"C_Q_MHz": 158, "η": 0.52}, "C_Q_MHz": {"r²SCAN": -322, "LAK": -321, "HSE06": -338}, "η": {"r²SCAN": 0.5, "LAK": 0.5, "HSE06": 0.5}}, {"nucleus": "⁶⁷Zn of atom 64", "is": "the nearest metal to an H on metal", "neighbours": "O at 1.91, 2.23 and 2.26 Å; H at 1.73 Å; nearest metal Ga at 2.91 Å", "from_the_defect_Å": 1.73, "in_the_perfect_film": "O at 1.91, 1.92, 2.19 and 2.33 Å; nearest metal Ga at 2.87 Å", "moved_from_there_Å": 0.41, "in_the_perfect_film_in_r²SCAN": {"C_Q_MHz": -42.2, "η": 0.77}, "C_Q_MHz": {"r²SCAN": -34.4, "LAK": -35.2, "HSE06": -35.5}, "η": {"r²SCAN": 0.88, "LAK": 0.88, "HSE06": 0.86}}], "other_atoms_within_4_Å": {"columns": "the atom (and its neighbours), its distance from the defect in Å, C_Q in MHz in the perfect film in r²SCAN, the same here in r²SCAN, LAK and HSE06, and η here in r²SCAN", "rows": ["Ga 22 (4 O and 1 H, was 5 O) 1.77 15.3 11.1 11.2 11.2 0.72", "Zn 63 (4 O) 2.25 18.7 14.0 14.1 14.1 0.83", "O 166 (Ga3) 2.51 4.50 4.47 4.30 4.57 0.73", "O 146 (InGa2Zn) 2.51 1.74 1.73 1.70 1.69 0.67", "O 132 (GaZn3, was GaZn2) 2.59 3.36 -2.47 -2.36 -2.59 0.31", "O 102 (InGaZn) 2.65 4.93 4.62 4.34 4.72 0.46", "O 141 (InGa2) 2.76 5.45 5.16 4.79 5.40 0.36", "Ga 25 (4 O) 2.78 15.9 13.0 12.9 13.3 0.90", "O 96 (Ga3Zn) 2.82 2.64 2.25 2.11 2.41 0.85", "O 73 (InGaZn2) 2.84 1.96 1.89 1.71 2.03 0.81", "Ga 51 (5 O) 2.86 -8.9 -12.1 -12.2 -12.7 0.89", "Ga 27 (5 O) 2.87 24.4 23.2 23.4 23.8 0.43", "O 76 (Ga2Zn, was Ga2Zn2) 2.93 4.77 4.79 4.52 4.95 0.14", "Zn 62 (4 O) 2.94 -10.9 9.5 9.8 9.7 0.88", "O 123 (InGa2Zn) 2.98 2.52 2.62 2.54 2.63 0.55", "O 77 (Ga3) 3.02 4.50 3.91 3.68 4.08 0.86", "O 98 (In2GaZn) 3.09 4.07 3.45 3.29 3.51 0.29", "O 104 (Ga3) 3.12 3.69 -2.96 2.81 -3.12 0.98", "Zn 67 (4 O) 3.17 29.9 30.9 31.5 31.2 0.44", "Ga 17 (4 O) 3.38 -19.6 -15.7 -15.7 -16.5 0.52", "In 5 (5 O) 3.39 294 316 311 332 0.70", "O 149 (GaZn2) 3.63 3.68 -3.48 -3.37 -3.53 0.86", "O 143 (Ga2Zn) 3.65 6.06 6.25 5.80 6.47 0.22", "O 161 (Ga3) 3.69 4.34 4.06 3.85 4.22 0.71", "Zn 69 (4 O) 3.70 23.5 24.6 25.0 25.0 0.78", "O 89 (In2Ga) 3.94 5.42 5.54 5.08 5.82 0.44"]}, "run_times": ["r²SCAN ground state, with core levels and field gradients, in VASP, 2 runs (174 to 175 atoms): 761 to 1,134 s each on 16 vCPUs (AMD EPYC).", "LAK ground state, with core levels and field gradients, in VASP (175 atoms): 1,076 s on 16 vCPUs (AMD EPYC).", "HSE06 ground state, with core levels and field gradients, in VASP (175 atoms): 3,742 s on 16 vCPUs (AMD EPYC)."]}